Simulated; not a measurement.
{"formula": "Cd5OS4", "space_group": "I-4m2", "property": "point defect", "of": {"defect": "O vacancy"}, "method": {"name": "HSE06 supercell at one k-point, with the atoms held where r²SCAN left them after a search in PBEsol, and corrected for its size", "program": "VASP 6.6.1, with our DFT code for the band gap and the permittivities, and pydefect 0.10.1 for the correction", "known_error": "Seven anion vacancies' levels were 0.5 eV from measured ones on average."}, "notes": ["Charges from +2 to 0 were calculated, in a supercell of 90 atoms whose images lie 12.3 Å apart. There, at one mean-value k-point, away from Γ, VASP relaxed seven defect structures with PBEsol, and then, with r²SCAN, the best at each charge that the defect held. A relaxation stops, often at its first step in the second functional, once it is predicted to gain under 4 meV more in the first or 8 meV in the second, and that gain is counted. One that runs out of steps may have up to 50 meV left. The size correction (after Kumagai and Oba) uses a static permittivity of 9.7 to 10.2 by axis.", "The remaining notes are on the crystal's structure and ground state.", "The gap of an oxide of Zn, Cd, In or tetravalent Sn in r²SCAN is often half the real one."], "caution": "Some of these results are doubtful; see the notes after them.", "values": {"host_band_gap_eV": 1.74, "further_charges_may_be_stable": true}, "structure": {"cell": {"a": 4.093, "c": 27.639}, "sites": [["Cd", "2a", 0, 0, 0], ["Cd", "4e", 0, 0, 0.2165], ["Cd", "4e", 0, 0, 0.3913], ["O", "2c", 0, 0.5, 0.25], ["S", "4f", 0, 0.5, 0.0543], ["S", "4f", 0, 0.5, 0.6627]], "relaxed_in": "r²SCAN", "starting_structure": "a calculated one, made by putting other elements into a structure from the Materials Project or the Crystallography Open Database and relaxing it with the learned potential PET-OMat"}, "ground_state": {"method": "r²SCAN", "program": "our DFT code", "energy_above_hull_meV_per_atom": 48, "magnetic_order": "none"}, "notes_on_the_results": {"notes": ["VASP then ran HSE06 on two of the defect's structures and on the perfect cell, with the atoms held. Those are the states that were stable in r²SCAN or might become so, and the hybrid hasn't tested any other charge. The valence-band top is the perfect cell's highest level, moved by r²SCAN's step from its k-point to the true top, and the gap of 1.7 eV is HSE06's by our DFT code.", "As the Fermi level rises through the gap, the defect's charge goes from +2 to 0. (+2/0) lies 1.63 eV above the valence-band top and 0.11 eV below the conduction-band bottom. It takes more than one electron at once, but there the charge +1 lies 0.02 eV higher by a hydrogen-like estimate, so near that a negative U isn't shown. No negative state was found to be stable in the gap.", "Counting from the valence-band top, the study from r²SCAN's energies, in the same gap, has (+2/0) at 1.40 eV.", "At a charge of +2, its 4 nearest Cd (at first 2.25 Å away) move about 0.8 Å outwards. At a charge of 0, its 4 nearest Cd (at first 2.25 Å away) move about 0.15 Å inwards.", "No run was made at a negative charge, since the search stops where PBEsol shows no level of the defect's own for more electrons, so such a state isn't ruled out."]}, "run_times": {"this_property": ["Our DFT code, r²SCAN single point (10 atoms, 49 k-points): 9 s on 4 vCPUs (AMD EPYC).", "Our DFT code, HSE06 single point with band energies (10 atoms, 81 k-points, bands at 1 k-point): 65 s on 16 vCPUs (AMD EPYC).", "Our DFT code, r²SCAN single point with band energies (10 atoms, 147 k-points, bands at 4 k-points): 14 s on 4 vCPUs (AMD EPYC).", "Our DFT code, r²SCAN DFPT Γ-point phonons, permittivity and Born charges with their ground state (10 atoms, 128 k-points, further k-points of its own for the field's response): 92 s on 16 vCPUs (AMD EPYC).", "pydefect, finite-size charge corrections, 6 runs: 2 to 3 s each on 4 vCPUs (AMD EPYC), summing to 15 s.", "Its runs, timed or not, include those on the perfect crystal, and the semilocal search for the defect's structures."]}}